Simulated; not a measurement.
{"formula": "Sc2CrAl3", "space_group": "P6_3/mmc", "property": "magnetic ground state among collinear orders", "method": {"name": "r²SCAN", "program": "dft", "known_error": "On metals of V to Ni other than oxides and halides in our tests, it told rightly whether a magnet has a net moment or is an antiferromagnet in 82 of 96, made strong magnets' net moments 14% too large on average, and gave moments to 13 of 22 that have no magnetic order. Its competing phases and elements may have used any of our builds. Put on one zero, their energies agreed within 0.13 meV per atom in nine of ten, but about one magnetic run in fifty ended in another state."}, "notes": ["The moments are spins alone, and a site's is that within a sphere whose radius is about 0.4 of its atom's shortest bond.", "Moments that are too large can reverse the polarisation's sign, as they do in iron.", "In our tests r²SCAN made most magnetic metals' net moments too large, a few by over half. A weak moment can be several times too large, and even a large one may not be real."], "caution": "Some of these results are doubtful; see the notes after them.", "values": {"magnetic_order": "ferromagnetic", "kind_of_order_is_decided_in_this_method": true, "net_moment_μB_per_formula_unit": 3.2, "magnetisation_T": 0.35, "site_moments_μB": {"Sc": -0.09, "Cr": 3.15}, "spin_polarisation_at_fermi_level_percent": -14, "list_of_orders": [{"order": "parallel spins", "energy_meV_per_magnetic_atom": 0}, {"order": "spins opposed in none of the Cr–Cr pairs at 4.28 Å and 1/3 at 5.39 Å", "energy_meV_per_magnetic_atom": 79}, {"order": "spins opposed in half of the Cr–Cr pairs at 4.28 Å and none at 5.39 Å", "energy_meV_per_magnetic_atom": 109}, {"order": "spins opposed in none of the Cr–Cr pairs at 4.28 Å and 2/3 at 5.39 Å", "energy_meV_per_magnetic_atom": 133}, {"order": "spins opposed in all of the Cr–Cr pairs at 4.28 Å and none at 5.39 Å", "energy_meV_per_magnetic_atom": 221}]}, "structure": {"cell": {"a": 5.391, "c": 8.559}, "sites": [["Sc", "4f", "1/3", "2/3", 0.0582], ["Cr", "2a", 0, 0, 0], ["Al", "6h", 0.832, 0.664, 0.25]], "relaxed_in": "r²SCAN", "starting_structure": "a calculated one from the Alexandria database"}, "ground_state": {"method": "r²SCAN", "program": "dft", "energy_above_hull_meV_per_atom": 0}, "notes_on_the_results": {"notes": ["By their coarse meshes of k-points, the list's energies can be several meV off.", "The polarisation is averaged over about 0.1 eV, and is negative since it favours the minority spin.", "This is the lowest state found from seven collinear starts. The list's distances and energies, per Cr, are from rougher runs with fewer k-points, on the structure relaxed from parallel spins. With the two compared states relaxed and with the full k-points, the best other state of short period (spins opposed in none of the pairs at 4.28 Å and 2/3 at 5.39 Å) lies 133 meV per Cr higher. An order that turns over less often, as with two layers up and two down, or unevenly, as with one spin in four, lies closer to parallel spins, at +79 meV per Cr in the rougher runs, but isn't counted as the best other state. At least one more order whose period is longer than the shortest in its direction lies closer too, and isn't counted either. The list leaves out further states, from +184 up."]}}